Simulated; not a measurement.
{"formula": "PdAs4", "space_group": "P2_1/c", "property": "band gap", "method": {"name": "HSE06, without phonons or spin–orbit coupling", "program": "dft", "known_error": "In our tests HSE06 closed several narrow gaps, of up to 0.3 eV, and an optical one of 0.75 eV. A zero can also be false where the real crystal has a lower symmetry."}, "values": {"band_gap_eV": 0.0}, "structure": {"cell": {"a": 5.312, "b": 5.268, "c": 7.401, "beta": 100.66}, "sites": [["Pd", "2a", 0, 0, 0], ["As", "4e", 0.213, 0.1872, 0.7481], ["As", "4e", 0.3755, 0.6572, 0.0756]], "relaxed_in": "r²SCAN", "starting_structure": "a calculated one, made by putting other elements into a structure from the Materials Project or the Crystallography Open Database and relaxing it with the learned potential PET-OMat"}, "ground_state": {"method": "r²SCAN", "program": "dft", "energy_above_hull_meV_per_atom": 43, "band_gap_eV": 0.0, "magnetic_order": "none"}, "run_times": {"this_property": ["HSE06 single point with band energies (10 atoms, 72 k-points, bands at 8 k-points): 30 s on 16 vCPUs (AMD EPYC)."]}}